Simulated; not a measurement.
{"formula": "Sr2Pd4GeP3", "space_group": "P-4m2", "property": "optical response and colour of a metal", "method": {"name": "r²SCAN", "program": "dft", "known_error": "In our tests on 21 metals, its reflectance near 633 nm missed the measured one by 4 percentage points in the median, but by 19 to 28 in copper, TiN and AuAl₂, and in an earlier test by 38 in VN."}, "notes": ["The spectrum is that of independent particles, without local fields or spin–orbit coupling. The free electrons' damping isn't calculated, but taken as 0.1 eV. The transitions between bands are smeared by 0.1 eV, and their lifetimes, which would smooth peaks and dips, are left out.", "A reflectance is a flat surface's at normal incidence, and the colour is that of its mirror reflection in daylight. They and ε are means over polarisations. The film is free-standing and has that mean ε, and the sunlight is AM1.5G. The sphere is far smaller than the wavelength, and a value for a range is a mean over photon energy. The dip is the lowest clear local minimum from 390 to 750 nm, and its place is only rough.", "The lowest plasmon is taken as the first energy at which ε₁ rises through zero with an ε₂ under 2, or under 5 if that zero is sharp. The strongest peak of energy loss can lie far higher. Over 8 eV ε₁ often grazes zero, so the plasmon can be many eV wide, and another zero could have counted. Its energy hasn't been tested against measurement."], "values": {"unscreened_plasma_energy_of_free_electrons_eV": 4.33, "least_unscreened_plasma_energy_over_polarisations_eV": 3.49, "polarisation_of_plasmon_and_onset": "across c", "lowest_plasmon_eV": 15.11, "interband_onset_eV": null, "reflectance_percent": {"450 nm": 33, "550 nm": 59, "633 nm": 64, "650 nm": 64}, "permittivity_at_633_nm": {"ε1": -8.3, "ε2": 10}, "dip_in_reflectance": {"wavelength_nm": 410, "reflectance_percent": 19}, "interband_ε2": {"0.5 eV": 64, "0.75 eV": 38, "1 eV": 28, "1.25 eV": 23, "1.5 eV": 17, "2 eV": 9.4, "3 eV": 3.6, "5 eV": 6.7}, "plasmonic_quality_−ε1/ε2_at_633_nm": 0.81, "colour_CIELAB": {"L*": 81, "a*": -6, "b*": 25, "C*": 26}, "sunlight_absorbed_by_an_opaque_piece_percent": 39, "daylight_through_a_10_nm_film_percent": 46, "width_of_hyperbolic_range_eV": 0.0, "absorption_of_a_small_sphere_in_water_um2_per_um3": {"400 to 700 nm": 35, "700 to 1350 nm": 6.2}, "mean_interband_ε2_from_800_to_2500_nm": 31}, "structure": {"cell": {"a": 4.296, "c": 9.999}, "sites": [["Sr", "2g", 0, 0.5, 0.2484], ["Pd", "1a", 0, 0, 0], ["Pd", "1b", 0.5, 0.5, 0], ["Pd", "2g", 0, 0.5, 0.6293], ["Ge", "1c", 0.5, 0.5, 0.5], ["P", "1d", 0, 0, 0.5], ["P", "2g", 0, 0.5, 0.8718]], "relaxed_in": "r²SCAN", "starting_structure": "a calculated one from the Alexandria database"}, "ground_state": {"method": "r²SCAN", "program": "dft", "energy_above_hull_meV_per_atom": 74, "magnetic_order": "none"}, "notes_on_the_results": {"notes": ["The free electrons' plasma energy is 4.33 eV (4.7 across c and 3.5 along c). The plasmon is given for light polarised across c, where the crystal conducts best. That polarisation's ε₁ first rises through zero at 2.77 eV, but with an ε₂ of 4.6 that is too damped to count as a plasmon. With such a loss a zero counts only if its width is under a fifth of its energy, and this one's width is 1.31 eV. The lowest zero that is sharp, or has little loss, is the plasmon at 15.11 eV. By axis, the lowest plasmons are: none under 8 eV (a zero at 2.77 eV is too damped) across c and 2.89 eV along c.", "Up to 8 eV, the mean ε₂ of the transitions between bands has a local peak of 7.5 at 3.8 eV. For light polarised across c, the ε₂ of the transitions between bands is already over 1 at 0.3 eV, the lowest energy that is looked at, so no onset is given. A clear window, in which it stays under 1 just above the plasmon, is looked for only where the plasmon lies under 5 eV.", "At 633 nm, depending on the polarisation, it reflects 61% across c and 69% along c, a contrast of 8 points.", "Between 0.5 and 5 eV, a small sphere of it in water absorbs with its most prominent peak at 2.59 eV, where its cross-section for each volume is 63 μm² per μm³ and ε is −3.0 + 3.3i for the polarisation that absorbs most. The sphere's plasmon needs ε₁ near −3.5 and a small ε₂.", "From 6.17 eV to 6.94 eV, ε₁ is negative for one polarisation and positive for another, and that is the widest of several such stretches. But to count as hyperbolic it has to be larger in size than ε₂ in both, and no such range is 0.05 eV wide. Within that stretch it comes nearest at 6.44 eV, where ε is 0.54 + 6.0i across c and −0.31 + 6.0i along c."]}, "run_times": {"this_property": ["r²SCAN single point with independent-particle optics (10 atoms, 294 k-points, 147-point k-mesh for the optics, 148 bands, k·p interpolation between the k-points): 97 s on 4 vCPUs (AMD EPYC)."]}}